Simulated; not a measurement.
{"formula": "Ra2SrSc2O6", "space_group": "I4/mmm", "property": "refractive index and optical absorption", "method": {"name": "r²SCAN by independent particles, moved to HSE06's gap, without excitons, local fields, phonons or spin–orbit coupling", "program": "dft", "known_error": "In our tests on 54 crystals with direct gaps over 1.2 eV, it missed the refractive index measured below the gap by 3% on average, while Abbe numbers were about a quarter too high, and absorption near the edge was often only half the measured."}, "notes": ["Coordinates of k are in the reciprocal axes of the conventional cell.", "The remaining notes are on the crystal's structure and ground state.", "Nearly all the compounds of Ra from which the hull is built are copies of like elements' compounds, so a missing competing phase is likelier than usual.", "The gap in r²SCAN is typically 20 to 30% too narrow, by our tests."], "values": {"refractive_index_at_long_wavelengths": 1.96, "electronic_permittivity": 3.83, "refractive_index_at_589_nm": 1.99, "refractive_index_at_589_nm_by_polarisation": {"across c": 1.99, "along c": 2.01}, "birefringence_at_long_wavelengths": 0.02, "birefringence_at_589_nm": 0.024, "abbe_number": 36, "onset_of_direct_absorption_at_1_per_μm_eV": 4.9, "onset_above_band_gap_eV": 0.88, "onset_of_direct_absorption_at_10_per_μm_eV": 5.71, "direct_absorption_at_589_nm_per_μm": 0, "efficiency_of_an_ideal_solar_cell_0.5_μm_thick_by_direct_absorption_percent": 0.0}, "structure": {"cell": {"a": 4.144, "c": 21.255}, "sites": [["Ra", "4e", 0, 0, 0.1793], ["Sr", "2a", 0, 0, 0], ["Sc", "4e", 0, 0, 0.4057], ["O", "4e", 0, 0, 0.3125], ["O", "8g", 0, 0.5, 0.0771]], "relaxed_in": "r²SCAN", "starting_structure": "a guess, made by putting other elements into another crystal's structure, with its cell estimated from like compounds, by learned potentials and a fit to DFT's volumes"}, "ground_state": {"method": "r²SCAN", "program": "dft", "energy_above_hull_meV_per_atom": 0, "magnetic_order": "none"}, "notes_on_the_results": {"notes": ["Every transition is moved up by 0.99 eV, which makes the least direct gap 4.03 eV, as in HSE06. That is also its band gap.", "The transition across r²SCAN's least direct gap, at the zone-boundary point k = (0.5, 0.5, 0), is forbidden or nearly so: its Kane energy 2|p|²/m is under 0.01 eV. The first transition at that point whose mean Kane energy is 1 eV or more lies 2.22 eV higher.", "Direct absorption that is under 1 per μm, but can still matter in a thick piece, begins at the least direct gap of 4.03 eV.", "Some polarisation reaches 1 per μm at 4.89 eV, and at 5.09 eV all of them do, a spread of 0.20 eV. By axis, it is first reached at 4.89 eV across c and 5.09 eV along c.", "Up to 11 eV, the mean ε₂, smoothed by 0.1 eV, has peaks of 5.0 at 7.4 eV and 4.7 at 9.9 eV.", "The onsets share the error of HSE06's gap. In our tests on crystals other than halides to which it gave 4 to 6 eV, HSE06 missed 14 measured band gaps by 0.4 eV on average, nearly always too narrow, and 28 edges of absorption by as much, either way."]}, "run_times": {"this_property": ["HSE06 single point with band energies (11 atoms, 25 k-points, bands at 3 k-points): 7 s on 16 vCPUs (AMD EPYC).", "r²SCAN single point with independent-particle optics, 2 runs (11 atoms, 100 k-points): 16 s (1 k-point for the optics, 44 empty bands) and 3.0 min (63 empty bands, k·p interpolation between the k-points) on 4 vCPUs (Intel Xeon).", "Together these used 15 vCPU-minutes."]}}